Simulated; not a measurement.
{"formula": "Cs2CuVCl6", "space_group": "P-3m1", "property": "magnetocrystalline anisotropy and orbital moments", "method": {"name": "r²SCAN with spin–orbit coupling, in the projected form, by second variation", "program": "dft", "known_error": "Our tests hardly cover such a crystal, and so don't give its error. r²SCAN has no unique form for spins that can tilt. On 60 random magnets with small cells, in the DFT code but with older PAW data and coarser k-meshes, the spin–orbit part in its multicollinear form, which we trust less, differed from the projected form's by a median of 21%, and had the other sign for 6. In the projected form, second variation came within 10% of self-consistent runs for 56 of the 58 of those that had both."}, "notes": ["These values belong to the calculated collinear order, which may well not be the real one, and another order would have others.", "None of the insulators with first-row d³ or high-spin d⁵ ions that we set against measurement had a measured anisotropy over 0.3 meV per magnetic atom. Where the calculated one was larger, PBE and r²SCAN have differed by as much as a factor of two or three.", "The anisotropy is for 0 K, and includes the dipolar energy. We haven't tested the orbital moments against measurements.", "The remaining notes are on the crystal's structure and ground state.", "In our tests on five chlorides and bromides, the gap in r²SCAN with a U was up to 1.5 eV too narrow.", "r²SCAN+U+rVV10 can choose the wrong magnetic order, or give one to a crystal that really has none."], "caution": "Some of these results are doubtful; see the notes after them.", "structure": {"cell": {"a": 7.165, "c": 5.854}, "sites": [["Cs", "2d", "1/3", "2/3", 0.2392], ["Cu", "1a", 0, 0, 0], ["V", "1b", 0, 0, 0.5], ["Cl", "6i", 0.1589, 0.8411, 0.7366]], "relaxed_in": "r²SCAN+U+rVV10 (U = 1 eV on V)", "starting_structure": "a calculated one, made by putting other elements into a structure from the Materials Project or the Crystallography Open Database and relaxing it with the learned potential PET-OMat"}, "values": {"anisotropy_constant_MJ_per_m3": -0.28, "anisotropy_energy_meV_per_magnetic_atom": -0.45, "easy_plane_at_right_angles_to": "c", "direction_is_clear_of_the_known_error": null, "spin_magnetisation_T": 0.09, "orbital_moments_μB": {"spins along c": {"Cu": 0.009, "V": -0.021}, "spins along a": {"Cu": 0.048, "V": -0.037}}}, "ground_state": {"method": "r²SCAN+U+rVV10", "program": "dft", "energy_above_hull_meV_per_atom": 0, "magnetic_order": "ferromagnetic", "kind_of_order_is_decided_in_this_method": false}, "notes_on_the_results": {"notes": ["These values may be far off, even in sign, since it is an insulator whose V has 2 of one spin's d orbitals, and none of the other's, over 80% full.", "Spin–orbit coupling is added to the collinear state by second variation. In r²SCAN the spin moments within atomic spheres are Cu −0.11, V 1.81 μB. This calculation leaves out the U, so its moments and gap differ from the ground state's. Without spin–orbit coupling, and on a rough k-mesh, the gap is about 0.1 eV.", "The spins come out lying in the plane at right angles to c. Along c they cost 0.45 meV per magnetic atom more, so K = −0.279 MJ/m³, to within about 0.023 from the k-points and their smearing.", "In meV per magnetic atom, the energy along a less that along c is made of −0.45 from spin–orbit coupling in second variation and +0.00 from the dipolar fields between the atoms (without a sample's shape). Half the change in each element's spin–orbit energy is Cs +0.02, Cu −0.23, V −0.19, Cl −0.04. That splits what two elements cause together equally between them, and would add up to the first part if second order were exact.", "Orbital moments are means over a site's atoms, projected on orthogonalised (Löwdin) atomic orbitals, in second variation, and positive where parallel to the atom's spin.", "The anisotropy field 2|K|/M would be 7.8 T, but no field, magnetic hardness or energy product is given as a value where μ₀M is under 0.2 T.", "The dipolar part is summed over the spin density of the run without spin–orbit coupling. It leaves out each atom's field on itself, taking an atom to be all the points that lie nearest to it.", "In its projected form, r²SCAN sees the spin density only along the direction that is being tested, so a tilt of the spins away from that direction has no exchange field.", "The finest k-mesh has 1,512 points, with a smearing of 0.1 eV. The directions are compared by their free energies at that smearing. Summing the second variation by tetrahedra, which have no smearing but converge more slowly with the k-mesh, would make the whole energy along a less that along c −0.53 meV per magnetic atom, in place of −0.45. The PAW data and the cutoff, of 495 eV, are the defaults of the DFT code.", "The remaining notes are on the crystal's structure and ground state.", "The magnetic order is undecided, since the lowest states are too close to rank with confidence."]}, "run_times": {"this_property": ["r²SCAN single point, 2 runs (10 atoms, spin-polarised): 28 s (80 k-points) and 46 s (189 k-points) on 4 vCPUs (Intel Xeon).", "NumPy and SciPy, dipolar sum over the spin density: 13 s on 4 vCPUs (Intel Xeon).", "r²SCAN single point with force-theorem magnetic anisotropy, continued from the converged state (10 atoms, 189 k-points, 1,512-point k-mesh for the non-self-consistent bands, spin-polarised): 4.7 min on 4 vCPUs (Intel Xeon).", "Together these used 25 vCPU-minutes."]}}